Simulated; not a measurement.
{"material": "amorphous Zr₈₇Hf₁₃ oxide", "nominal_atomic_percent": {"Hf": 4.33, "O": 66.67, "Zr": 29.0}, "how_its_cells_were_made": "The learned potential PET-MAD-S 1.6 cooled 6 melts of about 100 atoms (starting temperature 3500 to 4100 K) at 76 to 260 K/ps, with its pressure corrected to DFT's, to 45% of their starting temperature, and then to 300 K in a few ps. VASP, in r²SCAN+rVV10 without spin, then relaxed each glass's atoms and volume at 0 K. Springs kept the hot anions from pairing. So fast a quench leaves more disorder than a real glass has, and the composition may really crystallise or unmix.", "cells": 6, "density": {"method": "The volume that VASP's r²SCAN+rVV10 gave after the learned potential's quench.", "known_error": "It was 4% from the measured density (root mean square) in 45 oxide glasses and dense films.", "g_per_cm3": 6.07}, "thermal_conductivity": {"method": "Calculated by the harmonic theory of Allen and Feldman, in r²SCAN+rVV10 without spin, by our plane-wave PAW DFT code. That relaxed each cell's atoms again at its volume, to 0.003 eV/Å, and found its force constants by perturbation theory, at 500 eV and Γ. They were interpolated to 4×4×4 wavevectors, with the long-ranged forces of the Born charges. A mode's diffusivity sums its couplings to the others by the heat flux, and we gave that sum's delta function a Gaussian's standard deviation of 1.1 to 1.2 meV, which is four spacings of the lower half of the modes. The modes have Bose–Einstein statistics, and the structure is frozen at every temperature. Anharmonicity, the long free paths of sound waves, any electrons' heat and a film's interfaces are left out.", "known_error": "It usually reads low, and it failed its check on films. For about 55 bulk oxide glasses at room temperature, it gave a median 0.8 of the measured value, and 0.65 to 1.1 for eight in ten. About a quarter of those were measured as diffusivities, which we multiplied by our own heat capacities. For 19 oxide and nitride films the median was 0.8 too, but that range was 0.5 to 1.6, and it predicted the changes between one laboratory's films no better than assuming none. In–Zn and In–Ga–Zn oxides read 0.45 to 0.75, and no oxide of Hf or Zr could be checked. Other temperatures are nearly unchecked, and the cold values can be much lower still, as Si₃N₄'s was at 100 K.", "numerical_tests": "In tests on three to fourteen oxide cells each, other k-points, a higher cutoff or HSE06 moved the value at 300 K by under 2%. Twice the atoms moved Al₂O₃'s by 2%, and SiO₂'s by −1 ± 8%. VASP's force constants, with our own sum, agreed within 3% in two cells.", "cautions": ["Some of these results are doubtful; see the notes after them."], "at_300_k_w_per_m_k": 1.05, "its_standard_error_over_the_cells": 0.02, "by_cell_at_300_k_w_per_m_k": {"1": 1.07, "2": 1.02, "3": 1.09, "4": 1.1, "5": 1.02, "6": 0.998}, "thermal_diffusivity_at_300_k_mm2_per_s": 0.409, "by_temperature_w_per_m_k": {"100 K": 0.499, "150 K": 0.715, "200 K": 0.868, "250 K": 0.975, "300 K": 1.05, "400 K": 1.14, "500 K": 1.19, "600 K": 1.22}, "notes_on_the_results": {"cautions": ["In cell 4, some interpolated modes away from Γ are imaginary, and are left out.", "In cell 4, halving or doubling the Gaussian changes the value at 100 K by 12%."]}}, "minimum_thermal_conductivity": {"method": "Cahill and Pohl's formula, for comparison, with the speeds of sound from Voigt's averages of VASP's r²SCAN+rVV10 elastic constants. For those a learned potential proposed how the ions follow a strain.", "known_error": "For about 75 oxides and nitrides, the value at 300 K was a median 1.0 times the measured one, and 0.7 to 1.6 for eight in ten. Such cells' Young's moduli average about a fifth under the measured ones, so the speeds are probably a tenth low.", "longitudinal_and_transverse_speeds_km_per_s": [5.74, 2.9], "at_300_k_w_per_m_k": 1.0, "at_high_temperature_w_per_m_k": 1.2}, "thermodynamics": {"method": "Our harmonic sums over the same r²SCAN+rVV10 modes of our DFT code, at constant volume.", "known_error": "They weren't checked against measurements. They leave out anharmonicity, expansion, the glass transition and the configurational entropy.", "heat_capacity_j_per_g_k": {"100 K": 0.163, "150 K": 0.257, "200 K": 0.331, "250 K": 0.384, "300 K": 0.423, "400 K": 0.471, "500 K": 0.498, "600 K": 0.514}, "vibrational_entropy_at_300_k_j_per_k_and_mole_of_atoms": 19.0, "zero_point_energy_mev_per_atom": 67.9}, "vibrations": {"method": "Our sums over the same harmonic r²SCAN+rVV10 modes and Allen–Feldman diffusivities of our DFT code, with the cells pooled. A participation ratio is 1 where all atoms share a mode's energy equally.", "known_error": "They weren't checked against measurements. In four cells of various glasses, VASP's wavenumbers agreed within about 5 cm⁻¹ (root mean square). So small a cell describes the lowest band poorly, and overstates a localised mode's participation ratio.", "columns": ["per cent of the modes", "their mean diffusivity in mm²/s", "per cent of the conductivity at 300 K", "their mean participation ratio at Γ", "per cent of the infrared intensity at Γ, by the Born charges of every cell"], "by_wavenumber_per_cm": {"0 to 50": [1.3, 1.145, 4.8, 0.18, 0.2], "50 to 100": [5.5, 0.628, 11.0, 0.26, 1.1], "100 to 150": [8.5, 0.504, 13.4, 0.3, 1.7], "150 to 200": [9.1, 0.482, 13.3, 0.37, 3.8], "200 to 250": [9.0, 0.429, 11.3, 0.42, 7.8], "250 to 300": [9.0, 0.381, 9.6, 0.45, 12.5], "300 to 350": [8.6, 0.35, 7.9, 0.45, 15.7], "350 to 400": [8.0, 0.338, 6.6, 0.43, 15.5], "400 to 450": [7.6, 0.336, 5.9, 0.4, 11.9], "450 to 500": [7.6, 0.324, 5.3, 0.38, 9.3], "500 to 550": [6.7, 0.283, 3.7, 0.33, 7.6], "550 to 600": [5.4, 0.279, 2.7, 0.3, 5.7], "600 to 650": [3.2, 0.244, 1.2, 0.28, 2.2], "650 to 700": [3.5, 0.285, 1.4, 0.3, 1.5], "700 to 750": [3.3, 0.277, 1.2, 0.24, 1.5], "750 to 800": [2.6, 0.179, 0.5, 0.15, 1.1], "800 to 850": [1.1, 0.111, 0.1, 0.06, 0.9], "850 to 900": [0.1, 0.124, 0.0, null, 0.0]}}, "dielectric_response": {"method": "Perturbation theory in r²SCAN+rVV10 by our DFT code, on a shifted 2×2×2 mesh, with the ions' part from the harmonic modes at Γ. One soft mode can dominate that part in a cell, so these are medians over every cell.", "known_error": "These weren't themselves checked against measurements. In 356 oxide cells both constants were a median 2% above those of a method in VASP, whose static constant erred by about 25% against measured oxides. That one was 1.6 to 1.8 times too high for five of nine films with much La or Zr, and only 0.4 to 0.6 of the four highest measured constants, those of Nb₂O₅, SrTa₂O₆, LaLuO₃ and a bismuth borate.", "electronic_dielectric_constant": 4.78, "static_dielectric_constant": 28.1, "mean_born_charges_e": {"Hf": 5.15, "O": -2.6, "Zr": 5.2}}, "notes_on_the_results": {"remarks": ["1 of the 6 melts showed Bragg peaks at first, and ended amorphous only when cooled again, faster."]}, "run_times": ["r²SCAN+rVV10 relaxation, perturbation theory with a field and Allen–Feldman sums in our DFT code, 6 runs (99 to 102 atoms): 502 to 632 s each on 16 vCPUs (AMD EPYC)."]}